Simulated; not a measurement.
{"formula": "YFeAl3", "space_group": "Pnma", "property": "Bader charges", "method": {"name": "r²SCAN, with Bader's analysis of the density", "program": "our DFT code", "known_error": "In our tests on over 100 crystals, our DFT code's and VASP's mean charges of an element differed by 0.01 e in the median, and by about 0.3 e at most, in perchlorates, where our DFT code's match a calculation with all the electrons."}, "notes": ["Sites are numbered by element in the order of the structure's list, and are given only where an element's atoms differ by 0.05 e or more.", "A Bader charge is not an oxidation state: in a salt it's usually smaller, and in an alloy it also counts how the atoms share the space.", "Our own script averages the atoms' charges, and gives any maximum of the density on a bond between two like atoms of a non-metal or metalloid to those atoms.", "Electrons between the atoms, as in an electride, count as an atom's unless the density has a maximum there.", "The remaining notes are on the crystal's structure and ground state.", "r²SCAN puts the magnetic metals Cr, Fe and Co too low in energy beside many of their compounds, so one that has been made can seem unstable, most of all where that element is among its competing phases.", "r²SCAN can give a metal moments that are too large, or that the real one lacks, and can choose the wrong order."], "structure": {"cell": {"a": 8.284, "b": 3.973, "c": 10.881}, "sites": [["Y", "4c", 0.1885, 0.25, 0.0089], ["Fe", "4c", 0.1248, 0.25, 0.3588], ["Al", "4c", 0.0494, 0.25, 0.5821], ["Al", "4c", 0.3484, 0.25, 0.7227], ["Al", "4c", 0.3957, 0.25, 0.2769]], "relaxed_in": "r²SCAN", "starting_structure": "a calculated one from the Alexandria database"}, "values": {"mean_charges_e": {"Y": 1.49, "Fe": -3.33, "Al": 0.61}, "charges_of_unlike_sites_e": {"Al1": 0.73, "Al2": 0.33, "Al3": 0.78}, "mean_basin_volumes_Å3": {"Y": 17.1, "Fe": 28.3, "Al": 14.7}}, "ground_state": {"method": "r²SCAN", "program": "our DFT code", "energy_above_hull_meV_per_atom": 88, "magnetic_order": "antiferromagnetic"}, "run_times": {"this_property": ["Our DFT code, r²SCAN single point with Bader charges (20 atoms, 264 k-points, spin-polarised): 94 s on 16 vCPUs (AMD EPYC)."]}}